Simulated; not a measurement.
{"formula": "BaLa2ZnO5", "space_group": "I4/mcm", "property": "relaxed structure and ground state", "method": {"name": "LDA", "program": "dft", "in_general": "The crystal is relaxed with density functional theory in a plane-wave PAW code, using LDA, the local density approximation, with spin. DFT starts from a learned potential's guess (PET-MAD or PET-OMat) where that lies near the starting structure, and from the starting structure too where the guess goes far. A few collinear magnetic orders are tried wherever a moment survives, and the relaxation keeps the starting symmetry unless such an order lowers it. All this is at 0 K, for perfectly ordered crystals, without zero-point energy, spin–orbit coupling, a Hubbard U or long-range dispersion forces.", "caveats": ["Its PAW files were made for PBE, and in tests two programs' LDA formation energies typically differed by 0.01 eV per atom, and by 0.02 in oxides."]}, "values": {"volume_Å3_per_atom": 14.51, "density_g_per_cm3": 7.13, "formation_energy_eV_per_atom": -3.128, "band_gap_eV": 3.02, "least_direct_gap_eV": 3.35, "magnetic_order": "none"}, "structure": {"cell": {"a": 6.774, "c": 11.383}, "sites": [["Ba", "4a", 0, 0, 0.25], ["La", "8h", 0.1727, 0.6727, 0], ["Zn", "4b", 0, 0.5, 0.25], ["O", "4c", 0, 0, 0], ["O", "16l", 0.1464, 0.6464, 0.3659]], "relaxed_in": "LDA", "starting_structure": "a measured one from the Crystallography Open Database", "before_relaxation": {"space_group": "I4/mcm", "cell": {"a": 6.91, "c": 11.598}, "sites": [["Ba", "4a", 0, 0, 0.25], ["La", "8h", 0.1737, 0.6737, 0], ["Zn", "4b", 0, 0.5, 0.25], ["O", "4c", 0, 0, 0], ["O", "16l", 0.1452, 0.6452, 0.3643]]}}, "measured": ["Measured at an unlisted temperature: a = 6.910 Å and c = 11.598 Å (Kaduk et al., Journal of Research of the National Institute of Standards and Technology, 1999; COD 6000290). The relaxed volume is 5.7% smaller. In the measured cell, the relaxed fractional coordinates put every atom within 0.03 Å of its measured place."], "notes_on_the_results": {"notes": ["Relaxed BaLa₂ZnO₅: space group I4/mcm, 18 atoms in the primitive cell, 14.51 Å³ per atom, 7.13 g/cm³", "Neighbours: Ba has 10 O (2 at 2.85 and 8 at 2.91 Å). La has 8 O (2 at 2.31, 2 at 2.51 and 4 at 2.65 Å), 2 Zn at 3.29 Å and 1 La at 3.31 Å. Zn has 4 O at 1.93 Å [ZnO₄ tetrahedron, angles 94 to 118°]. O1 has 4 La at 2.51 Å and 2 Ba at 2.85 Å. O2 has 1 Zn at 1.93 Å, 3 La (1 at 2.31 and 2 at 2.65 Å) and 2 Ba at 2.91 Å. The shortest Ba–Zn distance is 3.39 Å and Ba–La 3.79 Å.", "Formation energy: −3.128 eV per atom, from bcc Ba (space group Im-3m), double hcp La (space group P6_3/mmc), hcp Zn (space group P6_3/mmc) and O₂ molecules.", "Magnetism: no moments survive from a start with parallel spins.", "Band gap (LDA): 3.02 eV, indirect, from Γ to the zone-boundary point k = (0, 0, 1). The least direct gap is 3.35 eV, at a point near k = (0, 0, 0.52). Here k is in the reciprocal axes of the conventional cell."]}, "run_times": {"this_calculation": ["LDA single point, 2 runs (18 atoms): 7 s (32 k-points, spin-polarised) and 9 s (144 k-points) on 4 vCPUs (AMD EPYC).", "LDA relaxation (18 atoms, 32 k-points, 6 steps): 12 s on 4 vCPUs (Intel Xeon).", "LDA single point with band energies, 2 runs (18 atoms, 32 k-points): 6 s (bands at 13 k-points) and 14 s (bands at 42 k-points) on 4 vCPUs.", "Together these used 3.2 vCPU-minutes."]}}